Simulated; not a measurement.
{"formula": "Mg2H3F", "space_group": "Cmcm", "property": "spin–orbit splittings at the band edges", "method": {"name": "r²SCAN with spin–orbit coupling", "program": "dft", "known_error": "In our tests on 11 semiconductors with no atom heavier than tellurium, r²SCAN's split-off energies were typically 5% under the measured ones (in Carrier and Wei, arXiv:cond-mat/0403409), while its gaps are usually too narrow, and its spin splittings have had only one test against measurement (Sakano et al., arXiv:1205.3005)."}, "notes": ["The bands, and so the gap, were made self-consistent with spin–orbit coupling, with no atom moved.", "The crystal has an inversion, which with time reversal keeps every level twofold, so no band's spins are split.", "Coordinates of k are in the reciprocal axes of the conventional cell.", "The remaining notes are on the crystal's structure and ground state.", "The gap in r²SCAN is typically 20 to 30% too narrow, by our tests."], "values": {"r²SCAN_gap_without_the_coupling_eV": 4.84, "r²SCAN_gap_with_the_coupling_eV": 4.84, "valence_top_at": "near k = (0.21, 0.01, 0)", "conduction_bottom_at": "near k = (0, 1, 0.48)", "valence_spin_splitting_meV": 0, "valence_spin_splitting_coefficient_α_eV_Å": 0, "conduction_spin_splitting_meV": 0, "conduction_spin_splitting_coefficient_α_eV_Å": 0}, "structure": {"cell": {"a": 6.349, "b": 6.468, "c": 6.038}, "sites": [["Mg", "4a", 0, 0, 0], ["Mg", "4c", 0, 0.4941, 0.25], ["H", "4c", 0, 0.1949, 0.25], ["H", "8e", 0.3047, 0, 0], ["F", "4c", 0, 0.8005, 0.25]], "relaxed_in": "r²SCAN", "starting_structure": "a calculated one from the Alexandria database"}, "ground_state": {"method": "r²SCAN", "program": "dft", "energy_above_hull_meV_per_atom": 20, "magnetic_order": "none"}, "notes_on_the_results": {"notes": ["Without the coupling, neither edge is a threefold level that lies clear of the other bands, so no split-off energy is given."]}, "run_times": {"this_property": ["r²SCAN+SOC single point with band energies (12 atoms, 72 k-points, with a search for the band edges over many further k-points): 7 s on 16 vCPUs (Intel Xeon)."]}}